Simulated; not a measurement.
{"formula": "LaMg2VN4", "space_group": "Pmn2_1", "property": "infrared spectrum", "method": {"name": "r²SCAN, from the harmonic vibrations at Γ and the Born charges", "program": "dft", "known_error": "In our tests of r²SCAN on 200 measured infrared and Raman lines of 41 crystals, half of the frequencies were within 1.6% and nine in ten within 7%, soft ones worst, but no intensity was compared with a measurement."}, "notes": ["By symmetry, the optical modes are 10A2, seen in Raman spectra alone; and 13A1 + 9B1 + 13B2, seen in both Raman and infrared spectra.", "Only a few kinds of bond are examined in naming a mode's motion, so it may also stretch others.", "The lines are at their harmonic, transverse frequencies. Stability away from Γ wasn't calculated. Intensities are areas, averaged over directions and for a mole of the formula as it's written. A relative one has the largest as 100, and is null where symmetry forbids the line. Brackets give the direction of the field that is absorbed. Only the main shares of the kinetic energy are given.", "The remaining notes are on the crystal's structure and ground state.", "The gap in r²SCAN is typically 20 to 30% too narrow, by our tests."], "values": {"infrared_active_lines": 35, "strongest_line_cm-1": 683, "its_intensity_km_per_mol": 2787, "total_intensity_km_per_mol": 10461, "highest_polar_longitudinal_frequency_cm-1": 849, "lines": [{"frequency_cm-1": 77, "symmetry": "A2", "relative_intensity": null, "raman_active": true, "kinetic_energy": "La 80%"}, {"frequency_cm-1": 99, "symmetry": "A1 (∥ c)", "relative_intensity": 0, "raman_active": true, "kinetic_energy": "La 88%"}, {"frequency_cm-1": 106, "symmetry": "B2 (∥ b)", "relative_intensity": 0, "raman_active": true, "kinetic_energy": "La 96%"}, {"frequency_cm-1": 157, "symmetry": "A1 (∥ c)", "relative_intensity": 9, "raman_active": true, "kinetic_energy": "La 49%, N 23%, V 16%"}, {"frequency_cm-1": 162, "symmetry": "A2", "relative_intensity": null, "raman_active": true, "kinetic_energy": "Mg 61%, N 39%"}, {"frequency_cm-1": 165, "symmetry": "B1 (∥ a)", "relative_intensity": 4, "raman_active": true, "kinetic_energy": "La 43%, Mg 24%, N 22%"}, {"frequency_cm-1": 175, "symmetry": "B2 (∥ b)", "relative_intensity": 3, "raman_active": true, "kinetic_energy": "La 41%, V 27%, N 21%"}, {"frequency_cm-1": 221, "symmetry": "A1 (∥ c)", "relative_intensity": 0, "raman_active": true, "kinetic_energy": "V 48%, N 29%, Mg 19%", "motion": "shifts VN₄ groups"}, {"frequency_cm-1": 226, "symmetry": "B2 (∥ b)", "relative_intensity": 0, "raman_active": true, "kinetic_energy": "V 46%, N 38%", "motion": "shifts VN₄ groups"}, {"frequency_cm-1": 244, "symmetry": "A2", "relative_intensity": null, "raman_active": true, "kinetic_energy": "Mg 70%, N 22%"}, {"frequency_cm-1": 257, "symmetry": "B1 (∥ a)", "relative_intensity": 0, "raman_active": true, "kinetic_energy": "Mg 77%, N 18%"}, {"frequency_cm-1": 269, "symmetry": "A2", "relative_intensity": null, "raman_active": true, "kinetic_energy": "V 53%, N 28%", "motion": "shifts VN₄ groups"}, {"frequency_cm-1": 273, "symmetry": "B2 (∥ b)", "relative_intensity": 5, "raman_active": true, "kinetic_energy": "N 57%, Mg 35%"}, {"frequency_cm-1": 295, "symmetry": "A1 (∥ c)", "relative_intensity": 0, "raman_active": true, "kinetic_energy": "Mg 62%, N 25%"}, {"frequency_cm-1": 308, "symmetry": "A2", "relative_intensity": null, "raman_active": true, "kinetic_energy": "Mg 86%"}, {"frequency_cm-1": 311, "symmetry": "B1 (∥ a)", "relative_intensity": 29, "raman_active": true, "kinetic_energy": "Mg 42%, V 28%, N 27%"}, {"frequency_cm-1": 323, "symmetry": "B1 (∥ a)", "relative_intensity": 9, "raman_active": true, "kinetic_energy": "Mg 73%, N 25%"}, {"frequency_cm-1": 327, "symmetry": "B2 (∥ b)", "relative_intensity": 1, "raman_active": true, "kinetic_energy": "Mg 82%, N 16%", "motion": "stretches Mg–N"}, {"frequency_cm-1": 329, "symmetry": "A1 (∥ c)", "relative_intensity": 2, "raman_active": true, "kinetic_energy": "Mg 65%, N 25%"}, {"frequency_cm-1": 334, "symmetry": "A1 (∥ c)", "relative_intensity": 25, "raman_active": true, "kinetic_energy": "Mg 61%, N 22%"}, {"frequency_cm-1": 366, "symmetry": "A2", "relative_intensity": null, "raman_active": true, "kinetic_energy": "N 82%", "motion": "turns VN₄ groups"}, {"frequency_cm-1": 371, "symmetry": "B2 (∥ b)", "relative_intensity": 14, "raman_active": true, "kinetic_energy": "Mg 65%, N 18%, V 16%"}, {"frequency_cm-1": 376, "symmetry": "A1 (∥ c)", "relative_intensity": 0, "raman_active": true, "kinetic_energy": "N 58%, V 21%, Mg 21%"}, {"frequency_cm-1": 386, "symmetry": "B2 (∥ b)", "relative_intensity": 0, "raman_active": true, "kinetic_energy": "Mg 55%, N 37%"}, {"frequency_cm-1": 392, "symmetry": "B1 (∥ a)", "relative_intensity": 0, "raman_active": true, "kinetic_energy": "N 64%, Mg 33%", "motion": "turns VN₄ groups"}, {"frequency_cm-1": 413, "symmetry": "A2", "relative_intensity": null, "raman_active": true, "kinetic_energy": "N 61%, Mg 34%", "motion": "stretches Mg–N"}, {"frequency_cm-1": 431, "symmetry": "A1 (∥ c)", "relative_intensity": 3, "raman_active": true, "kinetic_energy": "N 77%, Mg 20%", "motion": "bends VN₄ groups"}, {"frequency_cm-1": 434, "symmetry": "B1 (∥ a)", "relative_intensity": 2, "raman_active": true, "kinetic_energy": "N 93%", "motion": "turns VN₄ groups"}, {"frequency_cm-1": 449, "symmetry": "B2 (∥ b)", "relative_intensity": 0, "raman_active": true, "kinetic_energy": "N 75%", "motion": "bends VN₄ groups"}, {"frequency_cm-1": 489, "symmetry": "B1 (∥ a)", "relative_intensity": 3, "raman_active": true, "kinetic_energy": "N 76%, Mg 21%", "motion": "stretches Mg–N"}, {"frequency_cm-1": 495, "symmetry": "A1 (∥ c)", "relative_intensity": 8, "raman_active": true, "kinetic_energy": "N 81%", "motion": "bends VN₄ groups"}, {"frequency_cm-1": 505, "symmetry": "A2", "relative_intensity": null, "raman_active": true, "kinetic_energy": "N 87%", "motion": "bends VN₄ groups"}, {"frequency_cm-1": 522, "symmetry": "B2 (∥ b)", "relative_intensity": 31, "raman_active": true, "kinetic_energy": "N 79%", "motion": "bends VN₄ groups"}, {"frequency_cm-1": 526, "symmetry": "B1 (∥ a)", "relative_intensity": 7, "raman_active": true, "kinetic_energy": "N 85%", "motion": "bends VN₄ groups"}, {"frequency_cm-1": 526, "symmetry": "A2", "relative_intensity": null, "raman_active": true, "kinetic_energy": "N 83%, Mg 17%", "motion": "bends VN₄ groups"}, {"frequency_cm-1": 534, "symmetry": "B2 (∥ b)", "relative_intensity": 3, "raman_active": true, "kinetic_energy": "N 88%", "motion": "bends VN₄ groups"}, {"frequency_cm-1": 535, "symmetry": "A1 (∥ c)", "relative_intensity": 0, "raman_active": true, "kinetic_energy": "N 94%", "motion": "bends VN₄ groups"}, {"frequency_cm-1": 638, "symmetry": "A1 (∥ c)", "relative_intensity": 0, "raman_active": true, "kinetic_energy": "N 70%, V 29%", "motion": "stretches V–N antisymmetrically"}, {"frequency_cm-1": 671, "symmetry": "A1 (∥ c)", "relative_intensity": 73, "raman_active": true, "kinetic_energy": "N 72%, V 28%", "motion": "stretches V–N antisymmetrically"}, {"frequency_cm-1": 676, "symmetry": "B2 (∥ b)", "relative_intensity": 31, "raman_active": true, "kinetic_energy": "N 77%, V 22%", "motion": "stretches V–N antisymmetrically"}, {"frequency_cm-1": 683, "symmetry": "B1 (∥ a)", "relative_intensity": 100, "raman_active": true, "kinetic_energy": "N 71%, V 29%", "motion": "stretches V–N antisymmetrically"}, {"frequency_cm-1": 730, "symmetry": "B2 (∥ b)", "relative_intensity": 4, "raman_active": true, "kinetic_energy": "N 79%, V 21%", "motion": "stretches V–N antisymmetrically"}, {"frequency_cm-1": 738, "symmetry": "A2", "relative_intensity": null, "raman_active": true, "kinetic_energy": "N 73%, V 26%", "motion": "stretches V–N antisymmetrically"}, {"frequency_cm-1": 820, "symmetry": "A1 (∥ c)", "relative_intensity": 0, "raman_active": true, "kinetic_energy": "N 99%", "motion": "stretches V–N symmetrically"}, {"frequency_cm-1": 836, "symmetry": "B2 (∥ b)", "relative_intensity": 4, "raman_active": true, "kinetic_energy": "N 95%", "motion": "stretches V–N"}]}, "structure": {"cell": {"a": 7.1, "b": 5.826, "c": 5.427}, "sites": [["La", "2a", 0, 0.1499, 0], ["Mg", "4b", 0.2454, 0.3397, 0.485], ["V", "2a", 0, 0.8051, 0.4786], ["N", "2a", 0, 0.1201, 0.5212], ["N", "2a", 0, 0.7665, 0.1488], ["N", "4b", 0.2074, 0.6729, 0.6067]], "relaxed_in": "r²SCAN", "starting_structure": "a calculated one from the Alexandria database"}, "ground_state": {"method": "r²SCAN", "program": "dft", "energy_above_hull_meV_per_atom": 0, "magnetic_order": "none"}, "notes_on_the_results": {"notes": ["The Born charges, as means over directions and each element's atoms, are 4.12 for La, 2.12 for Mg, 3.16 for V and −2.88 for N. A line's dipole needn't follow from the mean Born charges, since their principal values run from 3.11 to 5.02 for La, from 2.30 to 3.80 for V and from −5.10 to −1.50 for N."]}, "run_times": {"this_property": ["r²SCAN DFPT Γ-point phonons, permittivity and Born charges with their ground state (16 atoms, 72 k-points, further k-points of its own for the field's response): 48 s on 16 vCPUs (AMD EPYC)."]}}